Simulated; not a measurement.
{"formula": "BaO", "space_group": "Fm-3m", "property": "relaxed structure and ground state", "method": {"name": "r²SCAN+rVV10", "program": "dft", "in_general": "The crystal is relaxed with density functional theory in a plane-wave PAW code, using r²SCAN+rVV10, with spin. That is r²SCAN, a meta-GGA functional, with the nonlocal rVV10 term for dispersion forces. DFT starts from a learned potential's guess (PET-MAD or PET-OMat) where that lies near the starting structure, and from the starting structure too where the guess goes far. A few collinear magnetic orders are tried wherever a moment survives, and the relaxation keeps the starting symmetry unless such an order lowers it. All this is at 0 K, for perfectly ordered crystals, without zero-point energy, spin–orbit coupling or a Hubbard U."}, "structure": {"cell": {"a": 5.518}, "sites": [["Ba", "4a", 0, 0, 0], ["O", "4b", 0.5, 0.5, 0.5]], "relaxed_in": "r²SCAN+rVV10", "starting_structure": "a measured one from the Crystallography Open Database", "before_relaxation": {"space_group": "Fm-3m", "cell": {"a": 5.523}, "sites": [["Ba", "4a", 0, 0, 0], ["O", "4b", 0.5, 0.5, 0.5]]}}, "values": {"volume_Å3_per_atom": 21.0, "density_g_per_cm3": 6.06, "formation_energy_eV_per_atom": -2.831, "cohesive_energy_eV_per_atom": 5.37, "band_gap_eV": 2.27, "least_direct_gap_eV": 2.27, "magnetic_order": "none"}, "measured": ["Measured at an unlisted temperature: a = 5.523 Å (Wyckoff, Crystal Structures, volume 1, 1963; COD 9008599). That cell is probably in the old kX units, and so may be 0.2% too short. The relaxed volume is 0.3% smaller."], "notes_on_the_results": {"notes": ["Relaxed BaO: space group Fm-3m, 2 atoms in the primitive cell, 21.00 Å³ per atom, 6.06 g/cm³", "Neighbours: Ba has 6 O at 2.76 Å [BaO₆ octahedron]. O has 6 Ba at 2.76 Å. The shortest Ba–Ba distance is 3.90 Å.", "Formation energy: −2.831 eV per atom, from bcc Ba (space group Im-3m) and O₂ molecules.", "Magnetism: no moments survive from a start with parallel spins.", "Band gap (r²SCAN+rVV10): 2.27 eV, direct, at X."]}, "run_times": {"this_calculation": ["The learned potential PET-MAD, first guess at the structure, which DFT may not use (2 atoms): 9 s on 4 vCPUs (AMD EPYC).", "r²SCAN+rVV10 single point, 2 runs (2 atoms): 2 s (1,024 k-points) and 20 s (6×6×6 k-mesh, spin-polarised) on 4 vCPUs (Intel Xeon).", "r²SCAN+rVV10 relaxation (2 atoms, 6×6×6 k-mesh, 5 steps): 6 s on 4 vCPUs (Intel Xeon).", "r²SCAN+rVV10 single point with band energies, 3 runs (2 atoms, 6×6×6 k-mesh): from 1 s (bands at 17 k-points) to 2 s (bands at 68 k-points) on 4 vCPUs (Intel Xeon), summing to 4 s.", "Together these used 2.7 vCPU-minutes."]}}